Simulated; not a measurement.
{"material": "amorphous SiO₂/largely crystalline HfO₂ with an oxide layer of 50% Gd and 50% Ho", "family": "dipole layers between amorphous silica and largely crystalline hafnia", "design": {"dopant": "Ho", "codopant": "Gd", "share": 50}, "added_cations_1e14_per_cm2": {"Gd": 3.63, "Ho": 3.63}, "method": "Learned potentials made this structure. NEP89 quenched the two films, and PET-MAD relaxed them, and then, with every mass set to 25 u, melted the middle of the stack at 5000 K, held it at 3200 K for 4.5 ps, cooled it to 1400 K in 9 ps and then to 100 K, and relaxed it. r²SCAN in VASP at 420 eV (PAW, Γ point, dipole correction) then relaxed it for up to 12 steps, towards 0.12 eV/Å. Atoms tagged 0 stayed where the potentials put them, and those tagged 2 moved as one body. A threshold shift is the vacuum step of a blank, which is the same stack with a layer of HfO₂, less this stack's. The learned potential is poor for open 4f shells, so it melted Y in place of Gd, and only the DFT relaxation tells the two apart. There Gd is trivalent, with its 4f electrons held in the core, so their levels are left out of the gap. The learned potential is poor for open 4f shells, so it melted Y in place of Ho, and only the DFT relaxation tells the two apart. There Ho is trivalent, with its 4f electrons held in the core, so their levels are left out of the gap. Our DFT code has no PAW file of Eu, Gd or Yb with 4f in the core, so VASP calculated these cells. The undoped ones are our DFT code's.", "check_against_measurements": "This method missed its check: for six elements, differences between mean shifts were 0.32 V off, where 0.25 was allowed and predicting no change gives 0.44. That supports a large change's direction, and not its size. The other quantities are unchecked. Measured with Gd alone, in other stacks: about −0.35 V from a cap of unknown dose, though +0.11 V without the gate's silicon overlayer (Caraveo-Frescas et al., Applied Physics Letters, 2012). No measured shift was compared for Ho.", "limits": "There is no silicon channel, gate metal or fixed charge, and the layer was put at the interface by hand. The potentials have no explicit long-range electrostatics. PET-MAD's energies favour large dipoles more than r²SCAN's do, so it probably exaggerates differences between layers. The slab's free faces can set its gap. The melt's height is fixed by an assumed volume for each oxide, which the added thickness mostly repeats.", "note": "This is one small glass. Its step scatters from glass to glass by 0.6 to 1.2 V, depending on the layer, so only the mean of many is a prediction. A state's shares are of its weight inside VASP's PAW spheres, and another division would give other shares.", "caution": "Some of these results are doubtful; see the notes after them.", "zero_of_the_shifts": "The blank only adds HfO₂ to HfO₂, which should shift nothing, yet its vacuum step lies 0.26 ± 0.05 V from that of the stack with no layer, for an unknown cause. So the zero of these shifts is unsure by about that much, and those from the blank were mostly more negative than the measured ones.", "threshold_shift_of_all_cells_V": {"mean": -0.358, "standard_error": 0.07, "cells": 127, "mean_from_the_stack_with_no_layer": -0.099}, "r2SCAN": {"vacuum_step_hafnia_less_silica_eV": -1.919, "slab_gap_eV": 4.086, "highest_filled_state_shares": {"Si": 0.0, "O": 0.9, "Hf": 0.05, "Ho": 0.05, "Gd": 0.0}, "lowest_empty_state_shares": {"Si": 0.0, "O": 0.14, "Hf": 0.86, "Ho": 0.0, "Gd": 0.0}, "threshold_shift_V": 0.226, "largest_force_left_eV_per_angstrom": 0.141, "dopants": {"Gd": {"effective_coordination_number": 4.95, "oxygen_bond_angstrom": 2.272, "share_of_its_oxygens_on_Si": 0.5, "share_of_its_oxygens_on_Hf": 0.5}, "Ho": {"effective_coordination_number": 5.0, "oxygen_bond_angstrom": 2.233, "share_of_its_oxygens_on_Si": 0.4, "share_of_its_oxygens_on_Hf": 0.6}}, "Si_O_Si_bridges": 41, "oxygens_on_one_Si": 14, "O_O_bonds": 0}, "structure_from_the_learned_potentials": {"cell_angstrom": [10.5, 10.5, 29.0], "elements": "Si O O O O O Si O O O O O Si Si O Si O O O Si O O O Si O Si Si Si O O Si Si O Si Si Si O O O Si Si O Si O O Si O O O O O Si O Si O O O O Si O Si O Si O O O O O O O O O O O O O O O Hf Hf O O O O O Hf Hf Hf Hf O O O O O O O Hf O Hf Hf O Hf O Hf Hf O O O O O Hf O O O O O O Hf O O O Hf O O Hf Hf O Hf O O Hf O Hf Hf O Hf O O O O O O Hf Hf O O O Ho O Ho O O Ho Gd Gd O Ho O O O O Gd Gd O", "tags": "11011111001111111000010010000111011000100000100000101010101000101110011111122212122121211121221121222221222111211212211212111112221221221112221111111111111111111111", "positions_angstrom": [[0.219, 1.257, 11.601], [0.79, 6.955, 17.792], [5.498, 1.942, 7.693], [4.004, 9.839, 10.729], [9.756, 0.452, 12.583], [3.827, 7.402, 10.056], [2.522, 6.736, 9.352], [1.54, 9.351, 14.182], [8.62, 5.064, 6.593], [3.021, 6.167, 7.9], [3.95, 1.253, 12.44], [0.502, 2.686, 12.353], [4.923, 8.52, 10.491], [10.047, 3.989, 12.592], [5.729, 6.297, 13.771], [0.805, 7.908, 13.799], [6.372, 5.164, 11.476], [2.45, 4.68, 5.69], [6.457, 4.384, 7.922], [3.416, 8.642, 6.154], [3.221, 0.674, 7.333], [8.091, 5.642, 9.235], [1.993, 8.897, 6.95], [6.089, 3.212, 6.871], [1.819, 7.315, 12.659], [8.752, 9.887, 7.215], [2.376, 6.126, 6.385], [6.188, 8.374, 7.705], [5.011, 3.895, 5.867], [3.692, 1.693, 9.802], [2.077, 5.813, 12.087], [3.28, 0.747, 11.064], [9.232, 0.253, 5.916], [7.948, 5.449, 10.844], [10.306, 7.158, 16.452], [0.744, 7.982, 7.477], [3.233, 3.182, 7.686], [9.786, 8.64, 7.388], [1.204, 7.646, 9.01], [7.53, 5.58, 7.709], [8.826, 3.444, 6.494], [0.48, 1.343, 7.533], [0.002, 1.269, 5.974], [3.533, 9.895, 5.124], [1.997, 5.684, 10.472], [3.462, 3.5, 6.086], [7.404, 2.807, 6.023], [4.726, 8.61, 7.088], [8.807, 0.345, 8.535], [3.287, 2.171, 5.18], [8.46, 6.818, 11.45], [3.953, 1.818, 8.235], [1.688, 0.588, 11.281], [2.821, 0.724, 5.727], [0.803, 5.049, 12.762], [9.991, 2.781, 5.567], [5.32, 3.722, 13.542], [9.069, 2.975, 8.036], [5.261, 5.13, 12.738], [6.768, 6.92, 7.287], [9.789, 1.638, 8.594], [0.836, 6.633, 6.547], [2.842, 9.422, 15.187], [7.237, 9.408, 7.041], [5.73, 8.409, 11.888], [10.199, 1.735, 10.129], [9.418, 8.541, 16.375], [3.229, 7.18, 5.473], [1.272, 0.677, 5.213], [8.974, 4.265, 11.385], [6.336, 7.421, 17.693], [6.03, 8.608, 9.299], [3.13, 5.488, 16.438], [9.078, 5.442, 20.277], [9.466, 1.978, 20.047], [10.26, 5.458, 23.827], [2.203, 5.464, 23.866], [7.771, 3.715, 22.058], [2.619, 9.289, 18.582], [1.055, 0.208, 23.447], [9.108, 0.082, 18.247], [10.297, 3.707, 21.87], [2.204, 8.957, 23.866], [3.585, 5.248, 12.487], [5.004, 5.47, 23.808], [10.388, 0.069, 19.782], [3.635, 8.962, 22.332], [10.224, 3.92, 19.702], [2.538, 5.511, 18.319], [3.924, 9.101, 20.176], [5.006, 1.969, 23.81], [9.077, 8.95, 20.2], [10.297, 7.209, 21.87], [5.046, 7.214, 21.849], [0.938, 3.747, 18.033], [6.484, 2.058, 19.567], [8.888, 5.465, 22.354], [0.836, 7.016, 15.166], [8.887, 1.965, 22.354], [1.055, 7.21, 23.448], [7.773, 7.217, 22.058], [6.296, 0.218, 23.442], [5.004, 8.967, 23.806], [7.832, 8.925, 18.376], [1.056, 3.709, 23.449], [2.517, 0.21, 22.048], [5.044, 3.713, 21.853], [1.082, 8.796, 19.786], [9.378, 5.79, 16.38], [3.912, 5.559, 20.198], [6.297, 3.716, 23.441], [8.752, 7.139, 18.496], [6.636, 5.16, 16.113], [7.444, 5.467, 23.871], [4.004, 1.885, 20.278], [2.519, 3.713, 22.051], [10.26, 8.966, 23.826], [5.31, 1.047, 16.4], [6.502, 2.572, 16.948], [2.206, 1.959, 23.866], [6.408, 8.964, 19.815], [6.297, 7.217, 23.438], [6.269, 5.311, 19.26], [1.1, 5.496, 19.902], [5.198, 7.2, 19.608], [7.649, 5.591, 17.736], [3.638, 7.352, 18.31], [3.636, 1.962, 22.334], [7.447, 1.969, 23.876], [7.769, 0.219, 22.06], [5.072, 3.657, 19.772], [7.444, 8.968, 23.872], [3.635, 5.464, 22.334], [5.311, 0.32, 19.72], [2.516, 7.212, 22.047], [8.887, 8.968, 22.352], [2.242, 9.262, 16.652], [1.513, 2.573, 15.473], [4.072, 0.312, 18.044], [5.044, 0.215, 21.853], [10.264, 1.959, 23.822], [10.295, 0.206, 21.867], [10.357, 7.119, 19.746], [8.025, 1.838, 18.029], [6.645, 0.09, 17.754], [9.178, 3.9, 13.974], [1.502, 0.598, 18.768], [2.444, 2.188, 17.488], [3.613, 3.772, 18.47], [4.85, 6.586, 15.931], [3.629, 0.35, 14.985], [6.147, 1.236, 14.612], [9.215, 10.158, 14.55], [10.263, 3.671, 16.006], [7.518, 7.536, 13.117], [4.108, 2.569, 16.13], [5.258, 10.055, 13.413], [9.758, 8.236, 13.518], [4.102, 8.444, 14.829], [8.728, 3.811, 18.178], [8.894, 1.93, 16.099], [3.287, 2.582, 14.175], [7.059, 3.281, 14.901], [7.261, 9.418, 14.089]]}, "structure_after_r2SCAN": {"cell_angstrom": [10.5, 10.5, 29.0], "elements": "Si O O O O O Si O O O O O Si Si O Si O O O Si O O O Si O Si Si Si O O Si Si O Si Si Si O O O Si Si O Si O O Si O O O O O Si O Si O O O O Si O Si O Si O O O O O O O O O O O O O O O Hf Hf O O O O O Hf Hf Hf Hf O O O O O O O Hf O Hf Hf O Hf O Hf Hf O O O O O Hf O O O O O O Hf O O O Hf O O Hf Hf O Hf O O Hf O Hf Hf O Hf O O O O O O Hf Hf O O O Ho O Ho O O Ho Gd Gd O Ho O O O O Gd Gd O", "tags": "11011111001111111000010010000111011000100000100000101010101000101110011111122212122121211121221121222221222111211212211212111112221221221112221111111111111111111111", "positions_angstrom": [[0.386, 1.459, 11.576], [1.267, 7.319, 17.633], [5.498, 1.942, 7.693], [4.015, 9.867, 10.598], [9.926, 0.794, 12.657], [3.918, 7.425, 10.042], [2.587, 6.78, 9.343], [2.053, 9.66, 13.979], [8.62, 5.064, 6.593], [3.021, 6.167, 7.9], [4.217, 1.283, 12.348], [0.766, 2.936, 12.181], [4.987, 8.583, 10.48], [10.371, 4.251, 12.51], [6.032, 6.459, 13.749], [1.191, 8.278, 13.648], [6.719, 5.485, 11.46], [2.45, 4.68, 5.69], [6.457, 4.384, 7.922], [3.416, 8.642, 6.154], [3.221, 0.674, 7.333], [8.221, 5.7, 9.153], [1.993, 8.897, 6.95], [6.089, 3.212, 6.871], [2.106, 7.545, 12.502], [8.752, 9.887, 7.215], [2.376, 6.126, 6.385], [6.188, 8.374, 7.705], [5.011, 3.895, 5.867], [3.742, 1.762, 9.802], [2.362, 6.003, 12.066], [3.405, 0.784, 11.048], [9.232, 0.253, 5.916], [8.265, 5.705, 10.751], [10.765, 7.547, 16.317], [0.744, 7.982, 7.477], [3.233, 3.182, 7.686], [9.786, 8.64, 7.388], [1.24, 7.656, 9.013], [7.53, 5.58, 7.709], [8.826, 3.444, 6.494], [0.48, 1.343, 7.533], [0.002, 1.269, 5.974], [3.533, 9.895, 5.124], [2.137, 5.718, 10.488], [3.462, 3.5, 6.086], [7.404, 2.807, 6.023], [4.726, 8.61, 7.088], [8.807, 0.345, 8.535], [3.287, 2.171, 5.18], [8.798, 7.122, 11.226], [3.953, 1.818, 8.235], [1.819, 0.709, 11.333], [2.821, 0.724, 5.727], [1.156, 5.235, 12.857], [9.991, 2.781, 5.567], [5.66, 3.895, 13.343], [9.069, 2.975, 8.036], [5.558, 5.354, 12.66], [6.768, 6.92, 7.287], [9.789, 1.638, 8.594], [0.836, 6.633, 6.547], [3.28, 9.716, 15.06], [7.237, 9.408, 7.041], [5.854, 8.571, 11.857], [10.265, 1.762, 10.108], [9.86, 8.932, 16.27], [3.229, 7.18, 5.473], [1.272, 0.677, 5.213], [9.327, 4.571, 11.302], [6.86, 7.807, 17.571], [6.092, 8.63, 9.292], [3.605, 5.875, 16.303], [9.63, 5.846, 20.082], [10.031, 2.391, 19.882], [10.854, 5.875, 23.619], [2.796, 5.88, 23.658], [8.364, 4.132, 21.85], [3.155, 9.705, 18.411], [1.648, 0.625, 23.239], [9.614, 0.495, 18.096], [10.891, 4.124, 21.662], [2.798, 9.374, 23.659], [3.892, 5.471, 12.424], [5.598, 5.886, 23.6], [10.936, 0.49, 19.582], [4.229, 9.379, 22.124], [10.765, 4.329, 19.515], [3.063, 5.894, 18.182], [4.474, 9.502, 19.989], [5.6, 2.386, 23.602], [9.64, 9.367, 20.019], [10.89, 7.626, 21.662], [5.639, 7.631, 21.642], [1.488, 4.167, 17.881], [7.027, 2.438, 19.427], [9.482, 5.882, 22.146], [1.271, 7.408, 15.026], [9.481, 2.382, 22.146], [1.649, 7.627, 23.241], [8.367, 7.634, 21.851], [6.889, 0.634, 23.234], [5.598, 9.384, 23.598], [8.375, 9.324, 18.229], [1.65, 4.126, 23.241], [3.11, 0.626, 21.841], [5.638, 4.13, 21.646], [1.612, 9.21, 19.581], [9.827, 6.193, 16.233], [4.462, 5.966, 20.009], [6.891, 4.133, 23.234], [9.265, 7.544, 18.363], [7.101, 5.532, 16.034], [8.038, 5.884, 23.663], [4.556, 2.288, 20.079], [3.113, 4.13, 21.844], [10.854, 9.383, 23.618], [5.789, 1.37, 16.259], [6.918, 2.916, 16.858], [2.8, 2.376, 23.658], [6.95, 9.37, 19.664], [6.891, 7.634, 23.231], [6.81, 5.698, 19.117], [1.637, 5.911, 19.745], [5.736, 7.61, 19.429], [8.166, 6.0, 17.602], [4.169, 7.749, 18.138], [4.23, 2.379, 22.127], [8.041, 2.386, 23.668], [8.363, 0.636, 21.852], [5.631, 4.047, 19.577], [8.038, 9.385, 23.664], [4.229, 5.881, 22.126], [5.862, 0.712, 19.544], [3.11, 7.629, 21.839], [9.481, 9.385, 22.145], [2.67, 9.573, 16.52], [1.965, 2.908, 15.381], [4.588, 0.69, 17.882], [5.637, 0.632, 21.645], [10.858, 2.376, 23.615], [10.889, 0.623, 21.659], [10.901, 7.53, 19.559], [8.517, 2.23, 17.867], [7.157, 0.456, 17.599], [9.484, 4.208, 13.873], [2.043, 1.012, 18.575], [2.978, 2.615, 17.323], [4.168, 4.176, 18.288], [5.316, 6.953, 15.855], [4.11, 0.632, 14.925], [6.694, 1.436, 14.507], [9.384, 10.431, 14.515], [10.698, 4.032, 15.867], [7.827, 7.671, 12.987], [4.612, 2.902, 15.886], [5.64, 10.272, 13.353], [10.135, 8.602, 13.413], [4.54, 8.73, 14.717], [9.249, 4.194, 18.001], [9.301, 2.288, 15.971], [3.647, 2.807, 13.971], [7.41, 3.632, 14.775], [7.547, 9.516, 14.03]]}, "notes_on_the_results": {"known_limit": "Where our DFT code holds a lanthanide's 4f shell in the core, it uses pslibrary's PAW files with an added f projector. That projector was set by agreement with VASP, so a repeat in VASP isn't wholly independent. "}, "run_times": ["melt and quench of 2 cells with the learned potential PET-MAD, 64 runs (164 atoms): 2,110 to 5,670 s each on 4 vCPUs (AMD EPYC, Intel Xeon).", "r²SCAN relaxation in VASP, 128 runs (164 atoms): 1,532 to 10,243 s each on 16 vCPUs (AMD EPYC, Intel Xeon).", "HSE06 single point in VASP, 4 runs (164 atoms): 1,679 to 2,540 s each on 16 vCPUs (AMD EPYC, Intel Xeon)."]}